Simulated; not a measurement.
{"formula": "BaInF5", "space_group": "Immm", "property": "orbital make-up of the electronic states", "method": {"name": "r²SCAN, with Löwdin's projections of the states", "program": "our DFT code", "known_error": "In our tests on 61 crystals, our DFT code and VASP agreed within 0.05 eV on a centre and 1 point on a share nine times in ten, but another choice of orbitals often changes a share by 10 to 60% of itself, and typically moves a centre by 0.1 eV, or by 0.3 for an early metal's d and 0.7 for a metal's p."}, "notes": ["Our DFT code projects the states on free atoms' orbitals, made orthogonal by Löwdin's method, and our own script averages over energy, so counts and shares are approximate.", "A shell's centre is the mean energy of the middle 80% of its filled states, over all its element's atoms, and its marks are the means around their 10% and 90% points. Its count includes its share of the bonds, so a formally empty shell has one too.", "What a shell has below the lowest energy that is counted, as in the 2s bands of N, O and F, is left out, so its count can be short.", "Energies are from the valence-band top, and states are counted down to −12 eV, or −17 for Ba 5p and In 5s. A shell may have gaps between its marks, so its centre is a mean and needn't be a level. Weight in a distant band can pull a mark far out, and the centre too.", "The shares of the highest filled and the lowest empty state are means over any states that are degenerate with them. Those within 0.3 eV can differ, since a flatter band nearby can outweigh that state.", "The empty d shell of Ba is projected on for the shares, and not for the counts.", "The d shell of Ba is wide enough to take in part of the neighbours' states, so its weight in the filled states can be too high.", "These states are calculated without spin–orbit coupling, which would split Ba 5p and In 5p.", "The remaining notes are on the crystal's structure and ground state.", "The gap of a halide in r²SCAN is typically 25 to 35% too narrow, by our tests."], "caution": "Some of these results are doubtful; see the notes after them.", "structure": {"cell": {"a": 4.28, "b": 7.23, "c": 9.12}, "sites": [["Ba", "2a", 0, 0, 0], ["In", "2c", 0.5, 0.5, 0], ["F", "2d", 0.5, 0, 0.5], ["F", "4h", 0, 0.2887, 0.5], ["F", "4i", 0, 0, 0.2775]], "relaxed_in": "r²SCAN", "starting_structure": "a calculated one from the Alexandria database"}, "values": {"filled_shells": {"Ba 5p": {"electrons_per_atom": 5.9, "centre_eV": -8.37, "lower_mark_eV": -8.5, "upper_mark_eV": -7.0}, "In 5s": {"electrons_per_atom": 0.4, "centre_eV": -3.84, "lower_mark_eV": -4.2, "upper_mark_eV": -2.5}, "In 5p": {"electrons_per_atom": 0.5, "centre_eV": -2.11, "lower_mark_eV": -3.4, "upper_mark_eV": -1.0}, "F 2p": {"electrons_per_atom": 5.7, "centre_eV": -1.08, "lower_mark_eV": -2.8, "upper_mark_eV": -0.3}}, "shares_within_0.3_eV_of_the_valence_band_top_percent": {"F 2p": 96, "Ba 5d": 1, "the rest": 3}, "shares_within_0.3_eV_of_the_conduction_band_bottom_percent": {"In 5s": 37, "F 2p": 10, "In 5p": 1, "the rest": 51}, "shares_of_the_highest_filled_state_percent": {"F 2p": 89, "the rest": 10}, "shares_of_the_lowest_empty_state_percent": {"In 5s": 35, "F 2p": 9, "the rest": 56}}, "ground_state": {"method": "r²SCAN", "program": "our DFT code", "energy_above_hull_meV_per_atom": 81, "magnetic_order": "none"}, "notes_on_the_results": {"notes": ["The highest energy at which Ba 5p holds most of the states is −8.16 eV, and the next band begins 3.80 eV above that.", "The rest of the states lies in shells that aren't named, such as most elements' outer s, or in no orbital, as between the atoms. At the conduction-band bottom it is so large that the named shells are a poor description. Most metals' empty p shells aren't projected on, so their neighbours' counts and shares take in part of that weight.", "The remaining notes are on the crystal's structure and ground state.", "Another structure of this formula, one from the Materials Project in space group P2_1/c, lies 60 meV per atom below the crystal."]}, "run_times": {"this_property": ["Our DFT code, r²SCAN single point with density of states, 2 runs (7 atoms, 7×7×7 k-mesh, 15×15×15 k-mesh for the density of states): 17 to 19 s each on 16 vCPUs (AMD EPYC).", "Of these, the runs added for the analysis of the shells (methods run: r²SCAN) used 4.5 vCPU-minutes.", "Of these, the runs added for the analysis of the band edges (methods run: r²SCAN) used 5.1 vCPU-minutes.", "A calculation may also rest on runs that weren't added for it."]}}